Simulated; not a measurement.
{"formula": "CaIn2Sn6", "space_group": "C2/m", "property": "electric field gradients and quadrupole couplings", "method": {"name": "r²SCAN", "program": "dft", "known_error": "In our tests on 74 crystals, 83 quadrupole couplings of various elements lay typically 10% from the measured ones, and within 25% four times in five, though small ones can be far off."}, "notes": ["The gradients are for atoms at rest. Vzz is the tensor's principal value of largest size. A coupling is the size of eQVzz/h, for the isotope's tabulated quadrupole moment Q (Stone, IAEA, INDC(NDS)-0833, 2021). A site's number counts its element's sites in the structure's order.", "Spin–orbit coupling is left out, which can move the gradients at and beside In and Sn. In our tests it moved some heavy elements' by next to nothing, and Bi's in Bi₂Se₃ by over half.", "The remaining notes are on the crystal's structure and ground state.", "r²SCAN puts grey tin, the reference for Sn, about 0.1 eV per atom too far below white tin, the metal (against the real difference in Mehl et al., arXiv:2010.07168). So a metal's formation energy can be about 0.1 eV too high for each Sn atom, as our fit to measured intermetallics also finds, with a wide scatter. That changes its energy above the hull only where elemental Sn is a competing phase."], "caution": "Some of these results are doubtful; see the notes after them.", "structure": {"cell": {"a": 6.732, "b": 16.27, "c": 4.761, "beta": 108.87}, "sites": [["Ca", "2a", 0, 0, 0], ["In", "4h", 0, 0.1594, 0.5], ["Sn", "4i", 0.3645, 0, 0.6871], ["Sn", "8j", 0.1607, 0.3314, 0.8379]], "relaxed_in": "r²SCAN", "starting_structure": "a calculated one from the Alexandria database"}, "values": {"sites": {"Ca": {"Vzz_1e21_V_per_m2": 0.72, "asymmetry": 0.09, "isotope": "43Ca", "quadrupole_coupling_size_MHz": 0.71, "highest_NQR_line_MHz": 0.152}, "In": {"Vzz_1e21_V_per_m2": -4.95, "asymmetry": 0.97, "Vzz_axis": "at 48° to its shortest bond (to Sn)", "isotope": "115In", "quadrupole_coupling_size_MHz": 92.5, "highest_NQR_line_MHz": 14.2}, "Sn1": {"Vzz_1e21_V_per_m2": 14.9, "asymmetry": 0.07}, "Sn2": {"Vzz_1e21_V_per_m2": -7.68, "asymmetry": 0.03}}}, "ground_state": {"method": "r²SCAN", "program": "dft", "energy_above_hull_meV_per_atom": 142, "magnetic_order": "none"}, "notes_on_the_results": {"notes": ["By Löwdin's projections, In's p orbital along the axis of Vzz holds 0.65 electrons, and the two across it 0.58 each on average. These counts move charge from anions to cations, so they compare only between sites with like neighbours, and to about 0.03 electron. In our tests an imbalance of under 0.2 electron followed the gradient poorly.", "At Ca, Sn1 and Sn2, a coarser mesh of k-points may change the gradient by up to a quarter, or by 0.04 × 10²¹ V/m² where it is small.", "Where the asymmetry is near 1, Vzz's sign and axis say little."]}, "run_times": {"this_property": ["r²SCAN single point with electric field gradients, 2 runs (9 atoms): 19 s (768 k-points) and 29 s (1,728 k-points) on 16 vCPUs (AMD EPYC).", "r²SCAN single point (9 atoms, 384 k-points): 16 s on 16 vCPUs (AMD EPYC).", "Together these used 17 vCPU-minutes."]}}